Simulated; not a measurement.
{"formula": "PbTe", "space_group": "Fm-3m", "property": "the optical frequencies, with the atoms that move in each", "method": {"name": "lattice dynamics at Γ, starting from the crystal as relaxed in OFR2", "program": "VASP 6.6.1", "run_in": "OFR2", "as_run": ["VASP calculated the vibrations at Γ from displacements in OFR2, for the relaxed crystal."], "in_general": "The harmonic frequencies at the zone centre of the primitive cell are calculated in the ground state's own method and magnetic order, for a metal or an insulator. They leave out the longitudinal shift, anharmonicity and the rest of the zone, so they can't show that a crystal is stable. Against 15 or more crystals' measurements, r²SCAN's and HSE06's highest frequency was typically 2 or 3% off, more if soft. Our DFT code gives the force constants, or VASP the forces on displaced atoms, from which our own scripts take them. The scripts impose the crystal's symmetry and the acoustic sum rule, and find the modes."}, "notes": ["VASP calculated the vibrations at Γ from displacements in OFR2, for the relaxed crystal."], "structure": {"cell": {"a": 6.457}, "sites": [["Pb", "4a", 0, 0, 0], ["Te", "4b", 0.5, 0.5, 0.5]], "relaxed_in": "OFR2", "starting_structure": "a measured one from the Crystallography Open Database"}, "values": {"lowest_optical_vibration_at_Γ_in_cm⁻¹": 39, "highest_vibration_at_Γ_without_the_longitudinal_shift_in_cm⁻¹": 39}, "notes_on_the_results": {"notes": ["Optical vibrations at Γ in cm⁻¹: 39 (×3). Its kinetic energy is 62% Te and 38% Pb. In a polar crystal these are the transverse frequencies.", "Each element's frequency in cm⁻¹, if one of its atoms moved in every primitive cell, all in step, with the other atoms held, as a root mean square over sites and directions: Pb 24 and Te 31. The root mean square of all the frequencies at Γ, with the three acoustic ones as zero, is 27 cm⁻¹."]}, "run_times": {"this_calculation": ["VASP, OFR2 forces in one displaced cell for Γ phonons, 4 runs (2 atoms): from 30 s (7×7×7 k-mesh) to 91 s (11×11×11 k-mesh) on 16 vCPUs (AMD EPYC), summing to 3.8 min."]}}